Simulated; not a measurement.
{"series": "A molecule parts over two of the surface's atoms (the etchant: HBr; the proton's relay: none; the surface: bare monoclinic HfO₂(001); the atoms to which its halves are drawn: Hf and O; the earlier steps' gas: HBr)", "what_changes": "the number of earlier steps on that atom", "about": "These values are gathered from the members' own records, and the series may have further members that aren't given here. A pair of members is compared in the methods that have both. The methods disagree on it if two put it in opposite orders, each by more than any stated margin, and it's otherwise too close to tell if one is within that margin. Signs are counted likewise. A percentage is null where the mean size is within the margin. Agreement between methods doesn't show that they're right.", "quantities": [{"quantity": "the reaction energy, in eV", "methods_and_checks": ["Plane-wave PAW DFT on slabs in the DFT code, with no zero-point terms. A learned potential proposed the structures, r²SCAN+rVV10 converged them, and any other method is a single point on those. This sort of step hasn't been checked against measurements. Where 17 saddles from the same search were set against experiments, mostly for small molecules on silicon and metals, r²SCAN+rVV10's energy from the gas was off by 0.38 eV on average (70% of their mean size), and too low in 16. RPBE has no dispersion term, so can put a state that dispersion binds, as it does a large adsorbed molecule, far too high. The methods' agreement is therefore also counted without it."], "members": [{"member": "0", "note": "Its path ends as Br (on 2 Hf) + H (on 1 O). It's to the lowest product found, which is at another bond or site than the path. The path's own is -1.66 eV in r²SCAN+rVV10. The lowest product also has Hf87–O92 formed, and Hf85–O92 parted, which its energy includes.", "r²SCAN+rVV10": -3.11, "HSE06-D3(BJ)": -3.25, "rev-vdW-DF2": -2.67, "RPBE": -2.01, "ωB97M-V": -3.13}, {"member": "1", "note": "Its own record lists a doubt. It ends as *HfBr–Br + H (on 1 O), where Br99 is shared with Hf82. It's to the lowest product found. The first search's product gives -1.23 eV in r²SCAN+rVV10. The lowest product also has Hf83–Br97 formed, which its energy includes. The lowest product found is another form of *HfBr–Br + H (on 1 O). ", "r²SCAN+rVV10": -1.66, "HSE06-D3(BJ)": -1.77, "rev-vdW-DF2": -1.37, "RPBE": -0.68, "ωB97M-V": -1.68}, {"member": "2", "note": "Other bonds changed too, so its value isn't this step's. In its path's product the new halogen also bridges to a second cation, Hf83."}], "agreement": {"margin": 0.03, "all methods but RPBE": {"on_each_member's_sign": {"agree": 2, "disagree": 0}, "on_each_pair's_order": {"agree": 1, "disagree": 0}}, "all methods": {"on_each_member's_sign": {"agree": 2, "disagree": 0}, "on_each_pair's_order": {"agree": 1, "disagree": 0}}, "HSE06-D3(BJ) against r²SCAN+rVV10": {"on_each_member's_sign": {"agree": 2, "disagree": 0}, "on_each_pair's_order": {"agree": 1, "disagree": 0}, "mean_difference": -0.125, "mean_absolute_difference_as_percent_of_the_mean_size": 5.2, "mean_absolute_difference_in_changes_between_members_as_percent_of_their_mean_size": 2.1}, "rev-vdW-DF2 against r²SCAN+rVV10": {"on_each_member's_sign": {"agree": 2, "disagree": 0}, "on_each_pair's_order": {"agree": 1, "disagree": 0}, "mean_difference": 0.365, "mean_absolute_difference_as_percent_of_the_mean_size": 15.3, "mean_absolute_difference_in_changes_between_members_as_percent_of_their_mean_size": 10.3}, "ωB97M-V against r²SCAN+rVV10": {"on_each_member's_sign": {"agree": 2, "disagree": 0}, "on_each_pair's_order": {"agree": 1, "disagree": 0}, "mean_difference": -0.02, "mean_absolute_difference_as_percent_of_the_mean_size": 0.8, "mean_absolute_difference_in_changes_between_members_as_percent_of_their_mean_size": 0.0}, "RPBE against r²SCAN+rVV10": {"on_each_member's_sign": {"agree": 2, "disagree": 0}, "on_each_pair's_order": {"agree": 1, "disagree": 0}, "mean_difference": 1.04, "mean_absolute_difference_as_percent_of_the_mean_size": 43.6, "mean_absolute_difference_in_changes_between_members_as_percent_of_their_mean_size": 8.3}}}, {"quantity": "the adsorption energy, in eV", "methods_and_checks": ["Plane-wave PAW DFT on slabs in the DFT code, with no zero-point terms. A learned potential proposed the structures, r²SCAN+rVV10 converged them, and any other method is a single point on those. This sort of step hasn't been checked against measurements. Where 17 saddles from the same search were set against experiments, mostly for small molecules on silicon and metals, r²SCAN+rVV10's energy from the gas was off by 0.38 eV on average (70% of their mean size), and too low in 16. RPBE has no dispersion term, so can put a state that dispersion binds, as it does a large adsorbed molecule, far too high. The methods' agreement is therefore also counted without it."], "members": [{"member": "1", "note": "Its own record lists a doubt. In its product the new halogen lies nearer to a second cation, Hf82.", "HSE06-D3(BJ)": -0.57, "rev-vdW-DF2": -0.42, "RPBE": 0.07, "ωB97M-V": -0.55}, {"member": "2", "note": "Its own record lists a doubt. In its path's product the new halogen also bridges to a second cation, Hf83. ", "r²SCAN+rVV10": -0.33, "HSE06-D3(BJ)": -0.39, "rev-vdW-DF2": -0.26, "RPBE": 0.11, "ωB97M-V": -0.3}]}]}